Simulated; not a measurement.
{"formula": "Ca2Pd4ZnSn3", "space_group": "P-4m2", "property": "electric field gradients and quadrupole couplings", "method": {"name": "r²SCAN", "program": "our DFT code", "known_error": "In our tests on 74 crystals, 83 quadrupole couplings of various elements lay typically 10% from the measured ones, and within 25% four times in five, though small ones can be far off."}, "notes": ["The gradients are for atoms at rest. Vzz is the tensor's principal value of largest size. A coupling is the size of eQVzz/h, for the isotope's tabulated quadrupole moment Q (Stone, IAEA, INDC(NDS)-0833, 2021). A site's number counts its element's sites in the structure's order.", "Spin–orbit coupling is left out, which can move the gradients at and beside Sn. In our tests it moved some heavy elements' by next to nothing, and Bi's in Bi₂Se₃ by over half."], "caution": "Some of these results are doubtful; see the notes after them.", "values": {"sites": {"Ca": {"Vzz_1e21_V_per_m2": 0.43, "asymmetry": 0.49, "isotope": "43Ca", "quadrupole_coupling_size_MHz": 0.424, "highest_NQR_line_MHz": 0.089}, "Pd1": {"Vzz_1e21_V_per_m2": 2.23, "asymmetry": 0.0, "isotope": "105Pd", "quadrupole_coupling_size_MHz": 35.6, "highest_NQR_line_MHz": 10.7}, "Pd2": {"Vzz_1e21_V_per_m2": 2.55, "asymmetry": 0.0, "isotope": "105Pd", "quadrupole_coupling_size_MHz": 40.7, "highest_NQR_line_MHz": 12.2}, "Pd3": {"Vzz_1e21_V_per_m2": 4.87, "asymmetry": 0.49, "isotope": "105Pd", "quadrupole_coupling_size_MHz": 77.7, "highest_NQR_line_MHz": 22.3}, "Zn": {"Vzz_1e21_V_per_m2": 2.53, "asymmetry": 0.0, "Vzz_axis": "along c", "isotope": "67Zn", "quadrupole_coupling_size_MHz": 7.46, "highest_NQR_line_MHz": 2.24}, "Sn1": {"Vzz_1e21_V_per_m2": -5.93, "asymmetry": 0.0}, "Sn2": {"Vzz_1e21_V_per_m2": -1.65, "asymmetry": 0.55}}}, "structure": {"cell": {"a": 4.484, "c": 10.686}, "sites": [["Ca", "2g", 0, 0.5, 0.2501], ["Pd", "1a", 0, 0, 0], ["Pd", "1b", 0.5, 0.5, 0], ["Pd", "2g", 0, 0.5, 0.626], ["Zn", "1c", 0.5, 0.5, 0.5], ["Sn", "1d", 0, 0, 0.5], ["Sn", "2g", 0, 0.5, 0.8686]], "relaxed_in": "r²SCAN", "starting_structure": "a calculated one from the Alexandria database"}, "ground_state": {"method": "r²SCAN", "program": "our DFT code", "energy_above_hull_meV_per_atom": 52, "magnetic_order": "none"}, "notes_on_the_results": {"notes": ["The gradient at Pd1, Pd2 and Pd3 is what is left of large parts that cancel. In our repeats of gradients over 0.3 × 10²¹ V/m² that passed our other checks, our DFT code's and VASP's sizes differed by over a quarter at 3 of 36 sites of Pd and 12 of 55 of Pt.", "At Ca, Pd1, Pd2, Pd3, Sn1 and Sn2, a coarser mesh of k-points may change the gradient by up to a quarter, or by 0.04 × 10²¹ V/m² where it is small."]}, "run_times": {"this_property": ["Our DFT code, r²SCAN single point with electric field gradients (10 atoms, 1,960 k-points): 31 s on 16 vCPUs (AMD EPYC).", "Our DFT code, r²SCAN single point with electric field gradients (10 atoms, 864 k-points): 45 s on 4 vCPUs (AMD EPYC).", "Together these used 11 vCPU-minutes."]}}